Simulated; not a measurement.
{"formula": "TlMnGe2Cl8", "space_group": "P-1", "property": "magnetic ground state among collinear orders", "method": {"name": "r²SCAN+U+rVV10 (U = 1.7 eV on Mn)", "program": "dft", "known_error": "On oxides and halides with a U in our tests, it told rightly whether a magnet has a net moment or is an antiferromagnet in 158 of 184, missed measured ordered moments by 0.3 μB on average, and gave an order to 10 of 11 that really have none. Its competing phases and elements may have used any of our builds. Put on one zero, their energies agreed within 0.13 meV per atom in nine of ten, but about one magnetic run in fifty ended in another state."}, "notes": ["The moments are spins alone, and a site's is that within a sphere whose radius is about 0.4 of its atom's shortest bond.", "A label such as Cl1 counts that element's sites, in the structure's order.", "The values with spin–orbit coupling rest on a further run, with no atom moved and the spins started along c. All the others leave it out.", "In our tests on five chlorides and bromides, the gap in r²SCAN with a U was up to 1.5 eV too narrow."], "caution": "Some of these results are doubtful; see the notes after them.", "values": {"magnetic_order": "antiferromagnetic", "kind_of_order_is_decided_in_this_method": false, "net_moment_μB_per_formula_unit": 0.0, "site_moments_μB": {"Mn": [3.74, -3.74], "Cl1": [0.04, -0.04], "Cl2": [0.03, -0.03], "Cl3": [0.04, -0.04]}, "with_spin_orbit": {"sizes_of_spin_moments_μB": {"Mn": 3.74}}, "without_it_on_the_same_k_points": {"sizes_of_spin_moments_μB": {"Mn": 3.74}}, "list_of_orders": [{"order": "the ground state's order (spins opposed in none of the Mn–Mn pairs at 5.76 Å, all at 7.40 Å and all at 8.26 Å)", "energy_meV_per_magnetic_atom": -0.5}, {"order": "spins opposed in none of the Mn–Mn pairs at 5.76 Å, all at 7.40 Å and none at 8.26 Å", "energy_meV_per_magnetic_atom": -0.4}, {"order": "spins opposed in none of the Mn–Mn pairs at 5.76 Å, none at 7.40 Å and all at 8.26 Å", "energy_meV_per_magnetic_atom": 0.0}, {"order": "parallel spins", "energy_meV_per_magnetic_atom": 0}, {"order": "spins opposed in all of the Mn–Mn pairs at 5.76 Å, all at 7.40 Å and all at 8.26 Å", "energy_meV_per_magnetic_atom": 0.7}]}, "structure": {"cell": {"a": 5.763, "b": 7.405, "c": 8.263, "alpha": 96.2, "beta": 95.24, "gamma": 110.59}, "sites": [["Tl", "1a", 0, 0, 0], ["Mn", "1b", 0, 0, 0.5], ["Ge", "2i", 0.2847, 0.6525, 0.6665], ["Cl", "2i", 0.0377, 0.7702, 0.3102], ["Cl", "2i", 0.2781, 0.2907, 0.3464], ["Cl", "2i", 0.3438, 0.0098, 0.6735], ["Cl", "2i", 0.3355, 0.6976, 0.9441]], "relaxed_in": "r²SCAN+U+rVV10 (U = 1.7 eV on Mn)", "starting_structure": "a calculated one from the Alexandria database"}, "ground_state": {"method": "r²SCAN+U+rVV10", "program": "dft", "energy_above_hull_meV_per_atom": 132}, "notes_on_the_results": {"notes": ["By their coarse meshes of k-points, the list's energies can be several meV off.", "The magnetic order is undecided, since the lowest states are too close to rank with confidence. One of them has a net moment of 4.0 μB per formula unit, and the values are for another. Spins are parallel out to 5.76 Å, and opposed in all of the Mn–Mn pairs at 7.40 Å and in all at 7.62 Å. The spins form alternating (0 1 −1) layers, 5.7 Å apart.", "This is the lowest state found from eight collinear starts. The list's distances and energies, per Mn, are from rougher runs with fewer k-points, on the structure relaxed from parallel spins. With the full k-points, and relaxed only where that promised a gain, this state lies 0.5 meV per Mn below parallel spins. Relaxing this order promised next to no gain, so its structure is the one to which the parallel start relaxed. The gap depends on the order: in r²SCAN+U+rVV10 and on the same k-points, another state, with a net moment of 4.0 μB per formula unit, has a gap that is 0.05 eV narrower. The list leaves out further states, from +0.9 up.", "The electrons with a U may settle in several states, and this is the lowest that a search found in this cell."]}}